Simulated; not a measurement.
{"material": "CdS/In₀.₄₃₇₅Al₀.₃₇₅Ga₀.₁₈₇₅As on MgS₀.₅Se₀.₅(110)", "family": "junctions between semiconductors of different families", "design": {"substrate": "MgS0.5Se0.5", "face": "110", "first": "CdS", "second": "In0.4375Al0.375Ga0.1875As"}, "junction": "CdS/In₀.₄₃₇₅Al₀.₃₇₅Ga₀.₁₈₇₅As on MgS₀.₅Se₀.₅(110)", "substrate": "MgS0.5Se0.5", "face": "110", "method": "VASP. Each layer is strained to the substrate's lattice and relaxed in r²SCAN+rVV10. Its band edges are HSE06's, plus the shift that spin–orbit coupling gives the valence edge in r²SCAN. A superlattice of the two, relaxed in r²SCAN, lines them up. An alloy's conduction edge is the centre of its lowest unfolded valley. Its valence edge comes from the centre of its cell's three top levels, split again by the standard three-band formula, with its parents' calculated splitting under this strain and the cell's own strength of spin–orbit coupling.", "check_against_measurements": {"summary": "Against 14 measured junctions between families, the barrier for holes missed by 0.38 eV on average and by up to 0.75. Ten have germanium or its tin alloy as one side, six of them from one laboratory, and all ten steps came out too large in size. Only two join a III–V to a II–VI, and both came out about 0.2 eV too small. The other two, with silicon and copper chloride, came out 0.6 eV too small, and silicon-rich layers were left out of these rules after that was seen. Ten were measured on (001), where the offset depends on the interface's make-up, and all were calculated on (110). Barriers for electrons missed by 0.34 on average, their changes were no better than predicting none, and the gaps weren't scored.", "properties": {"barrier for holes": {"bar": "missed, with values 0.38 eV off on average against a bar of 0.34, though its error in a change is 0.17 where predicting no change has 0.49", "least_change_taken_as_resolved": "0.65 eV"}}, "failed": {"barrier for electrons": "an error in a change of 0.34 eV, against a bar of 0.17 and 0.33 for predicting no change"}}, "limits": "The atoms are at rest and the interfaces abrupt. Each layer is taken as coherent and uniform, whether or not it could be grown so. This method's gaps are mostly too small, by up to about 0.3 eV in cubic III–V compounds, 0.5 in cubic II–VI ones and 0.9 in ZnO, so it can close a narrow gap that is really open. Real interfaces between families mix and dope each other, which is left out. Against the centre of the top levels in cells of 256 atoms, in r²SCAN without spin–orbit coupling, an alloy's valence edge was mostly within 0.04 eV, but up to 0.12 too low in alloys of very unlike anions, whose highest, partly localised level lay up to 0.18 above it. The small cell also mixes the valleys, so the conduction edge can lie 0.3 eV above the cell's lowest level, and is then uncertain by about 0.1.", "definition": "A barrier is the step in energy that a carrier meets in passing from the first layer into the second, as the mean of the superlattice's two interfaces. For electrons it is the second layer's conduction edge less the first's, and for holes the first layer's valence edge less the second's.", "barriers_eV": {"HSE06": {"electrons": 0.484, "holes": -1.188}, "HSE06 with spin–orbit coupling": {"electrons": 0.484, "holes": -1.271}}, "alignment_as_calculated": "of type II, with electrons in the first layer and holes in the second, whose edges lie 0.83 eV apart, though its smaller barrier is near enough to zero for the method's error to change the type", "first_layer": {"material": "CdS", "cell": "four atoms", "unstrained_a_by_Vegards_law_A": 5.863, "mean_strain_in_plane_percent": -1.25, "strain_along_growth_axis_percent": 1.4, "mean_tensile_stress_in_plane_GPa": -1.0, "mean_bond_lengths_A": {"Cd–S": 2.53}, "band_gap_eV": {"HSE06": 2.104, "HSE06 with spin–orbit coupling": 2.096}, "HSE06_valleys_above_conduction_edge_eV": {"Γ": [0.0], "L": [2.04, 2.04, 1.87, 1.87], "X": [2.32, 2.32, 2.22], "Δ": [2.42, 2.42, 2.34]}, "r2SCAN_splitting_of_top_two_valence_bands_eV": 0.029, "structure_before_relaxing": {"cell_A": [[4.094, 0.0, 0.0], [0.0, 5.79, 0.0], [0.0, 0.0, 4.177]], "symbols": ["Cd", "S", "Cd", "S"], "positions_A": [[0.0, 0.0, 1.044], [0.0, 1.448, 3.133], [2.047, 2.895, 3.133], [2.047, 4.342, 1.044]]}, "structure_after_relaxing": {"cell_A": [[4.094, 0.0, 0.0], [0.0, 5.79, 0.0], [0.0, 0.0, 4.204]], "symbols": ["Cd", "S", "Cd", "S"], "positions_A": [[0.0, 0.018, 1.051], [-0.0, 1.43, 3.153], [2.047, 2.913, 3.153], [2.047, 4.325, 1.051]]}}, "second_layer": {"material": "In0.4375Al0.375Ga0.1875As", "cell": "one special quasirandom structure of 32 atoms", "unstrained_a_by_Vegards_law_A": 5.847, "mean_strain_in_plane_percent": -0.97, "strain_along_growth_axis_percent": 0.46, "mean_tensile_stress_in_plane_GPa": -1.3, "mean_bond_lengths_A": {"Al–As": 2.456, "Ga–As": 2.457, "In–As": 2.606}, "band_gap_eV": {"HSE06": 1.401, "HSE06 with spin–orbit coupling": 1.31}, "HSE06_valleys_above_conduction_edge_eV": {"Γ": [0.0], "X": [0.64, 0.63, 0.47], "L": [0.66, 0.68, 0.54, 0.5], "Δ": [0.71, 0.71, 0.55]}, "splitting_of_top_two_valence_bands_from_its_parents_under_this_strain_eV": 0.071, "small_cells_own_highest_level_above_the_valence_edge_eV": -0.0, "structure_before_relaxing": {"cell_A": [[8.188, 0.0, 0.0], [0.0, 11.58, 0.0], [0.0, 0.0, 8.318]], "symbols": ["In", "As", "In", "As", "Al", "As", "Al", "As", "In", "As", "In", "As", "In", "As", "In", "As", "Al", "As", "Ga", "As", "Al", "As", "Al", "As", "In", "As", "Ga", "As", "Al", "As", "Ga", "As"], "positions_A": [[0.0, 0.0, 1.04], [0.0, 1.448, 3.119], [2.047, 2.895, 3.119], [2.047, 4.342, 1.04], [0.0, 0.0, 5.199], [0.0, 1.448, 7.278], [2.047, 2.895, 7.278], [2.047, 4.342, 5.199], [0.0, 5.79, 1.04], [0.0, 7.238, 3.119], [2.047, 8.685, 3.119], [2.047, 10.132, 1.04], [0.0, 5.79, 5.199], [0.0, 7.238, 7.278], [2.047, 8.685, 7.278], [2.047, 10.132, 5.199], [4.094, 0.0, 1.04], [4.094, 1.448, 3.119], [6.141, 2.895, 3.119], [6.141, 4.342, 1.04], [4.094, 0.0, 5.199], [4.094, 1.448, 7.278], [6.141, 2.895, 7.278], [6.141, 4.342, 5.199], [4.094, 5.79, 1.04], [4.094, 7.238, 3.119], [6.141, 8.685, 3.119], [6.141, 10.132, 1.04], [4.094, 5.79, 5.199], [4.094, 7.238, 7.278], [6.141, 8.685, 7.278], [6.141, 10.132, 5.199]]}, "structure_after_relaxing": {"cell_A": [[8.188, 0.0, 0.0], [0.0, 11.58, 0.0], [0.0, 0.0, 8.307]], "symbols": ["In", "As", "In", "As", "Al", "As", "Al", "As", "In", "As", "In", "As", "In", "As", "In", "As", "Al", "As", "Ga", "As", "Al", "As", "Al", "As", "In", "As", "Ga", "As", "Al", "As", "Ga", "As"], "positions_A": [[-0.06, 0.036, 1.013], [-0.101, 1.437, 3.221], [2.084, 2.858, 3.149], [2.046, 4.247, 0.939], [-0.053, 0.034, 5.21], [-0.006, 1.529, 7.153], [2.084, 2.855, 7.235], [2.153, 4.362, 5.294], [-0.056, 5.77, 1.027], [-0.093, 7.321, 3.116], [2.081, 8.745, 3.151], [2.149, 10.245, 1.039], [-0.053, 5.77, 5.205], [-0.1, 7.343, 7.269], [2.085, 8.749, 7.23], [2.044, 10.359, 5.188], [4.146, 0.025, 1.019], [4.201, 1.324, 3.115], [6.107, 2.837, 3.151], [6.139, 4.109, 1.045], [4.141, 0.031, 5.209], [4.111, 1.416, 7.267], [6.114, 2.843, 7.241], [6.031, 4.222, 5.195], [4.147, 5.773, 1.025], [4.188, 7.208, 3.222], [6.106, 8.734, 3.149], [6.03, 10.048, 1.028], [4.147, 5.768, 5.203], [4.203, 7.228, 7.158], [6.108, 8.738, 7.238], [6.136, 10.157, 5.206]]}}, "superlattice_before_relaxing": {"cell_A": [[8.188, 0.0, 0.0], [0.0, 11.58, 0.0], [0.0, 0.0, 33.429]], "symbols": ["Cd", "S", "Cd", "S", "Cd", "S", "Cd", "S", "Cd", "S", "Cd", "S", "Cd", "S", "Cd", "S", "Cd", "S", "Cd", "S", "Cd", "S", "Cd", "S", "Cd", "S", "Cd", "S", "Cd", "S", "Cd", "S", "Cd", "S", "Cd", "S", "Cd", "S", "Cd", "S", "Cd", "S", "Cd", "S", "Cd", "S", "Cd", "S", "Cd", "S", "Cd", "S", "Cd", "S", "Cd", "S", "Cd", "S", "Cd", "S", "Cd", "S", "Cd", "S", "In", "As", "In", "As", "Al", "As", "Al", "As", "In", "As", "In", "As", "In", "As", "In", "As", "Al", "As", "Ga", "As", "Al", "As", "Al", "As", "In", "As", "Ga", "As", "Al", "As", "Ga", "As", "In", "As", "In", "As", "Al", "As", "Al", "As", "In", "As", "In", "As", "In", "As", "In", "As", "Al", "As", "Ga", "As", "Al", "As", "Al", "As", "In", "As", "Ga", "As", "Al", "As", "Ga", "As"], "positions_A": [[0.0, 0.018, 1.051], [0.0, 1.43, 3.153], [2.047, 2.913, 3.153], [2.047, 4.325, 1.051], [0.0, 0.018, 5.255], [0.0, 1.43, 7.357], [2.047, 2.913, 7.357], [2.047, 4.325, 5.255], [0.0, 0.018, 9.459], [0.0, 1.43, 11.561], [2.047, 2.913, 11.561], [2.047, 4.325, 9.459], [0.0, 0.018, 13.663], [0.0, 1.43, 15.764], [2.047, 2.913, 15.764], [2.047, 4.325, 13.663], [0.0, 5.808, 1.051], [0.0, 7.22, 3.153], [2.047, 8.703, 3.153], [2.047, 10.115, 1.051], [0.0, 5.808, 5.255], [0.0, 7.22, 7.357], [2.047, 8.703, 7.357], [2.047, 10.115, 5.255], [0.0, 5.808, 9.459], [0.0, 7.22, 11.561], [2.047, 8.703, 11.561], [2.047, 10.115, 9.459], [0.0, 5.808, 13.663], [0.0, 7.22, 15.764], [2.047, 8.703, 15.764], [2.047, 10.115, 13.663], [4.094, 0.018, 1.051], [4.094, 1.43, 3.153], [6.141, 2.913, 3.153], [6.141, 4.325, 1.051], [4.094, 0.018, 5.255], [4.094, 1.43, 7.357], [6.141, 2.913, 7.357], [6.141, 4.325, 5.255], [4.094, 0.018, 9.459], [4.094, 1.43, 11.561], [6.141, 2.913, 11.561], [6.141, 4.325, 9.459], [4.094, 0.018, 13.663], [4.094, 1.43, 15.764], [6.141, 2.913, 15.764], [6.141, 4.325, 13.663], [4.094, 5.808, 1.051], [4.094, 7.22, 3.153], [6.141, 8.703, 3.153], [6.141, 10.115, 1.051], [4.094, 5.808, 5.255], [4.094, 7.22, 7.357], [6.141, 8.703, 7.357], [6.141, 10.115, 5.255], [4.094, 5.808, 9.459], [4.094, 7.22, 11.561], [6.141, 8.703, 11.561], [6.141, 10.115, 9.459], [4.094, 5.808, 13.663], [4.094, 7.22, 15.764], [6.141, 8.703, 15.764], [6.141, 10.115, 13.663], [8.128, 0.036, 17.829], [8.087, 1.437, 20.036], [2.084, 2.858, 19.965], [2.046, 4.247, 17.754], [8.135, 0.034, 22.026], [8.183, 1.529, 23.969], [2.084, 2.855, 24.05], [2.153, 4.362, 22.109], [8.132, 5.77, 17.842], [8.095, 7.321, 19.931], [2.081, 8.745, 19.966], [2.149, 10.245, 17.854], [8.135, 5.77, 22.021], [8.088, 7.343, 24.085], [2.085, 8.749, 24.046], [2.044, 10.359, 22.003], [4.146, 0.025, 17.834], [4.201, 1.324, 19.93], [6.107, 2.837, 19.967], [6.139, 4.109, 17.86], [4.141, 0.031, 22.025], [4.111, 1.416, 24.082], [6.114, 2.843, 24.057], [6.031, 4.222, 22.01], [4.147, 5.773, 17.841], [4.188, 7.208, 20.037], [6.106, 8.734, 19.964], [6.03, 10.048, 17.844], [4.147, 5.768, 22.019], [4.203, 7.228, 23.974], [6.108, 8.738, 24.053], [6.136, 10.157, 22.022], [8.128, 0.036, 26.136], [8.087, 1.437, 28.343], [2.084, 2.858, 28.272], [2.046, 4.247, 26.061], [8.135, 0.034, 30.333], [8.183, 1.529, 32.276], [2.084, 2.855, 32.357], [2.153, 4.362, 30.416], [8.132, 5.77, 26.149], [8.095, 7.321, 28.238], [2.081, 8.745, 28.273], [2.149, 10.245, 26.161], [8.135, 5.77, 30.328], [8.088, 7.343, 32.392], [2.085, 8.749, 32.353], [2.044, 10.359, 30.31], [4.146, 0.025, 26.141], [4.201, 1.324, 28.237], [6.107, 2.837, 28.274], [6.139, 4.109, 26.167], [4.141, 0.031, 30.332], [4.111, 1.416, 32.389], [6.114, 2.843, 32.364], [6.031, 4.222, 30.317], [4.147, 5.773, 26.148], [4.188, 7.208, 28.344], [6.106, 8.734, 28.271], [6.03, 10.048, 26.151], [4.147, 5.768, 30.325], [4.203, 7.228, 32.281], [6.108, 8.738, 32.36], [6.136, 10.157, 30.329]]}, "superlattice_after_relaxing": {"cell_A": [[8.188, 0.0, 0.0], [0.0, 11.58, 0.0], [0.0, 0.0, 33.429]], "symbols": ["Cd", "S", "Cd", "S", "Cd", "S", "Cd", "S", "Cd", "S", "Cd", "S", "Cd", "S", "Cd", "S", "Cd", "S", "Cd", "S", "Cd", "S", "Cd", "S", "Cd", "S", "Cd", "S", "Cd", "S", "Cd", "S", "Cd", "S", "Cd", "S", "Cd", "S", "Cd", "S", "Cd", "S", "Cd", "S", "Cd", "S", "Cd", "S", "Cd", "S", "Cd", "S", "Cd", "S", "Cd", "S", "Cd", "S", "Cd", "S", "Cd", "S", "Cd", "S", "In", "As", "In", "As", "Al", "As", "Al", "As", "In", "As", "In", "As", "In", "As", "In", "As", "Al", "As", "Ga", "As", "Al", "As", "Al", "As", "In", "As", "Ga", "As", "Al", "As", "Ga", "As", "In", "As", "In", "As", "Al", "As", "Al", "As", "In", "As", "In", "As", "In", "As", "In", "As", "Al", "As", "Ga", "As", "Al", "As", "Al", "As", "In", "As", "Ga", "As", "Al", "As", "Ga", "As"], "positions_A": [[-0.014, 0.018, 0.9], [-0.006, 1.277, 3.125], [2.046, 2.738, 3.086], [2.055, 4.162, 0.933], [-0.005, -0.151, 5.214], [0.0, 1.265, 7.313], [2.053, 2.75, 7.294], [2.05, 4.163, 5.184], [-0.002, -0.137, 9.425], [0.001, 1.274, 11.527], [2.054, 2.754, 11.51], [2.053, 4.159, 9.404], [0.004, -0.147, 13.628], [-0.005, 1.306, 15.718], [2.057, 2.807, 15.796], [2.058, 4.141, 13.628], [-0.011, 5.714, 0.977], [-0.003, 7.042, 3.142], [2.047, 8.529, 3.123], [2.051, 10.09, 1.12], [0.001, 5.65, 5.253], [0.0, 7.064, 7.344], [2.052, 8.548, 7.326], [2.05, 9.951, 5.221], [0.001, 5.645, 9.444], [0.002, 7.046, 11.552], [2.051, 8.533, 11.512], [2.052, 9.961, 9.424], [0.009, 5.628, 13.66], [-0.012, 7.146, 15.705], [2.061, 8.648, 15.78], [2.051, 9.96, 13.597], [4.102, 0.024, 0.919], [4.102, 1.282, 3.139], [6.144, 2.75, 3.094], [6.135, 4.143, 0.923], [4.102, -0.148, 5.23], [4.099, 1.258, 7.34], [6.141, 2.754, 7.304], [6.142, 4.165, 5.195], [4.102, -0.132, 9.466], [4.099, 1.264, 11.587], [6.141, 2.758, 11.531], [6.142, 4.155, 9.418], [4.096, -0.152, 13.7], [4.122, 1.248, 15.873], [6.15, 2.834, 15.811], [6.139, 4.153, 13.645], [4.107, 5.741, 0.92], [4.098, 7.041, 3.102], [6.143, 8.544, 3.017], [6.128, 10.026, 0.923], [4.097, 5.655, 5.22], [4.099, 7.059, 7.323], [6.141, 8.557, 7.29], [6.142, 9.932, 5.154], [4.101, 5.651, 9.431], [4.1, 7.048, 11.544], [6.145, 8.542, 11.528], [6.143, 9.947, 9.414], [4.094, 5.64, 13.657], [4.108, 7.114, 15.73], [6.13, 8.676, 15.831], [6.144, 9.96, 13.63], [8.148, 0.054, 17.94], [8.089, 1.592, 20.054], [2.085, 3.019, 20.033], [2.041, 4.392, 17.833], [8.136, 0.198, 22.057], [8.181, 1.687, 24.002], [2.078, 3.013, 24.108], [2.148, 4.519, 22.173], [8.144, 5.887, 17.906], [8.091, 7.505, 19.94], [2.082, 8.926, 19.986], [2.154, 10.281, 17.782], [8.129, 5.918, 22.015], [8.081, 7.486, 24.091], [2.079, 8.893, 24.08], [2.039, 10.515, 22.041], [4.121, 0.094, 17.865], [4.183, 1.462, 19.93], [6.093, 2.984, 20.019], [6.137, 4.274, 17.951], [4.131, 0.192, 22.043], [4.105, 1.576, 24.1], [6.112, 2.998, 24.108], [6.026, 4.367, 22.061], [4.127, 5.88, 17.95], [4.183, 7.382, 20.09], [6.098, 8.909, 20.059], [6.014, 10.162, 17.952], [4.142, 5.918, 22.056], [4.202, 7.38, 24.008], [6.107, 8.89, 24.108], [6.132, 10.326, 22.096], [8.131, 0.185, 26.161], [8.088, 1.58, 28.369], [2.084, 3.005, 28.339], [2.043, 4.393, 26.124], [8.137, 0.199, 30.369], [8.185, 1.658, 32.317], [2.065, 2.99, 32.381], [2.146, 4.535, 30.47], [8.133, 5.923, 26.166], [8.096, 7.486, 28.25], [2.083, 8.909, 28.327], [2.149, 10.392, 26.198], [8.133, 5.94, 30.336], [8.091, 7.412, 32.468], [2.066, 8.815, 32.364], [2.045, 10.509, 30.39], [4.139, 0.18, 26.148], [4.2, 1.469, 28.239], [6.108, 2.983, 28.314], [6.137, 4.264, 26.212], [4.143, 0.19, 30.332], [4.1, 1.619, 32.308], [6.126, 2.977, 32.369], [6.038, 4.386, 30.344], [4.14, 5.924, 26.18], [4.186, 7.363, 28.369], [6.104, 8.888, 28.305], [6.026, 10.206, 26.192], [4.147, 5.932, 30.354], [4.206, 7.347, 32.331], [6.137, 8.815, 32.339], [6.141, 10.306, 30.366]]}, "run_times": ["r²SCAN+rVV10 relaxation of a strained layer in VASP, 2 runs (4 to 32 atoms): 131 to 1,366 s each on 16 vCPUs (AMD EPYC, Intel Xeon).", "r²SCAN and HSE06 levels of a strained layer in VASP, 2 runs (4 to 32 atoms): 163 to 1,631 s each on 16 vCPUs (AMD EPYC).", "r²SCAN levels of a strained layer, without and with spin–orbit coupling, in VASP, 2 runs (4 to 32 atoms): 60 to 782 s each on 16 vCPUs (AMD EPYC).", "r²SCAN relaxation of the superlattice in VASP (128 atoms): 2,499 s on 60 vCPUs (Intel Xeon)."]}